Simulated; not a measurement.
{"formula": "K2NaBiSb2", "space_group": "Ibam", "property": "Mössbauer parameters", "of": {"nucleus": "121Sb"}, "method": {"name": "r²SCAN+rVV10", "program": "our DFT code", "known_error": "In our tests its isomer shifts missed 16 measured ones by 0.5 mm/s on average, and its quadrupole couplings missed 83 measured ones of various elements, three of them Sb's, by 10% in the median."}, "notes": ["The parameters are for atoms at rest. Velocities are for the γ ray of 37.13 keV. The coupling is eQVzz, for the ground level's tabulated quadrupole moment Q of −543 mb (Stone, IAEA, INDC(NDS)-0833, 2021).", "The isomer shift is against InSb, from the density at the nucleus by a straight line that is fitted to the measured shifts of 16 sites. In our tests that line put InSb itself at +0.47 mm/s, and not at zero. How well it ranks similar crystals hasn't been tested.", "Spin–orbit coupling is left out, which can move the gradients at and beside Bi and Sb. In our tests it moved some heavy elements' by next to nothing, and Bi's in Bi₂Se₃ by over half.", "Where the asymmetry is near 1, the signs and Vzz's axis say little.", "The remaining notes are on the crystal's structure and ground state.", "The ground state's two gaps alone don't show whether spin–orbit coupling has inverted the bands.", "Without spin–orbit coupling, the gap in r²SCAN+rVV10 of a compound of Pb, Bi or Po can be far wider than the real one, as it is in PbTe and Bi₂Te₃.", "With spin–orbit coupling a gap in r²SCAN+rVV10 is usually too narrow, unless the bands are inverted, so it needn't be nearer the real one than the gap without."], "structure": {"cell": {"a": 7.171, "b": 16.469, "c": 7.446}, "sites": [["K", "8j", 0.243, 0.1731, 0], ["Na", "4a", 0, 0, 0.25], ["Bi", "4b", 0.5, 0, 0.25], ["Sb", "8j", 0.2396, 0.39, 0]], "relaxed_in": "r²SCAN+rVV10", "starting_structure": "a calculated one from the Alexandria database"}, "values": {"sites": {"Sb": {"isomer_shift_mm_per_s": -0.2, "quadrupole_coupling_mm_per_s": 11.17, "Vzz_1e21_V_per_m2": -25.5, "asymmetry": 0.82, "Vzz_axis": "at 89° to its shortest bond (to Bi)"}}}, "ground_state": {"method": "r²SCAN+rVV10", "program": "our DFT code", "energy_above_hull_meV_per_atom": 46, "magnetic_order": "none"}, "repeats": [{"of": "a Mössbauer calculation", "report": ["Mössbauer parameters of ¹²¹Sb, by VASP in r²SCAN+rVV10, for the crystal at rest and without moments. Every atom is held where it was in our DFT code's calculation of the quadrupole splitting.", "Sb: quadrupole coupling eQVzz +10.95 mm/s, from Vzz = −25.0 at 89° to its shortest bond (to Bi) and η = 0.81.", "Vzz is in 10²¹ V/m², and the coupling is for Q = −543 mb.", "Spin–orbit coupling is left out, which can move the gradients at and beside Bi and Sb.", "By ABINIT in r²SCAN, with every atom held where it was in our DFT code's calculation, the isomer shift of ¹²¹Sb is +0.02 mm/s at Sb. ABINIT freezes the core electrons, so it has a straight-line calibration of its own, which misses 16 measured sites by 0.62 mm/s on average.", "ABINIT's shift is for our DFT code's structure, and comes from a line of its own, fitted to nearly the same measured crystals. It leaves out the dispersion correction. The number of sites follows from the structure, which the repeat holds, so it isn't checked."]}], "notes_on_the_results": {"notes": ["By Löwdin's projections, Sb's valence shell holds 1.76 s and 4.14 p electrons, of which the p orbital along the axis of Vzz holds 1.64 electrons, and the two across it 1.25 each on average. These counts move charge from anions to cations, so they compare only between sites with like neighbours, and to about 0.03 electron. In our tests such counts followed large changes of a gradient, but not always those of about 10%. In a few test crystals an s electron was worth about −19 mm/s of shift, and a p electron +1."]}, "run_times": {"this_property": ["Our DFT code, r²SCAN+rVV10 single point with electric field gradients (12 atoms, 96 k-points): 34 s on 4 vCPUs (Intel Xeon).", "Our DFT code, r²SCAN+rVV10 single point (12 atoms, 96 k-points): 43 s on 4 vCPUs (Intel Xeon).", "Together these used 5.1 vCPU-minutes."]}}